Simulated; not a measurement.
{"formula": "SrCl2", "space_group": "Fm-3m", "property": "relaxed structure and ground state", "method": {"name": "PBE+D3", "program": "dft", "in_general": "The crystal is relaxed with density functional theory in a plane-wave PAW code, using PBE+D3, with spin. That is PBE, a GGA functional, with the D3(BJ) correction for dispersion forces. DFT starts from a learned potential's guess (PET-MAD or PET-OMat) where that lies near the starting structure, and from the starting structure too where the guess goes far. A few collinear magnetic orders are tried wherever a moment survives, and the relaxation keeps the starting symmetry unless such an order lowers it. All this is at 0 K, for perfectly ordered crystals, without zero-point energy, spin–orbit coupling or a Hubbard U."}, "values": {"volume_Å3_per_atom": 28.07, "density_g_per_cm3": 3.13, "formation_energy_eV_per_atom": -2.684, "band_gap_eV": 5.37, "least_direct_gap_eV": 5.5, "magnetic_order": "none"}, "structure": {"cell": {"a": 6.958}, "sites": [["Sr", "4a", 0, 0, 0], ["Cl", "8c", 0.25, 0.25, 0.25]], "relaxed_in": "PBE+D3", "starting_structure": "a measured one from the Crystallography Open Database", "before_relaxation": {"space_group": "Fm-3m", "cell": {"a": 6.971}, "sites": [["Sr", "4a", 0, 0, 0], ["Cl", "8c", 0.25, 0.25, 0.25]]}}, "measured": ["Measured at an unlisted temperature: a = 6.971 Å (Brauer and Müller, Zeitschrift für anorganische und allgemeine Chemie 295, 218, 1958; COD 1541509). The relaxed volume is 0.6% smaller."], "notes_on_the_results": {"notes": ["Relaxed SrCl₂: space group Fm-3m, 3 atoms in the primitive cell, 28.07 Å³ per atom, 3.13 g/cm³", "Neighbours: Sr has 8 Cl at 3.01 Å [SrCl₈ cube]. Cl has 4 Sr at 3.01 Å.", "Formation energy: −2.684 eV per atom, from fcc Sr (space group Fm-3m) and Cl₂ molecules.", "Magnetism: no moments survive from a start with parallel spins.", "Band gap (PBE+D3): 5.37 eV, indirect, from X to Γ. The least direct gap is 5.50 eV, at X."]}, "run_times": {"this_calculation": ["PBE+D3 single point, 2 runs (3 atoms): 1 s (5×5×5 k-mesh, spin-polarised) and 1 s (432 k-points) on 4 vCPUs (Intel Xeon).", "PBE+D3 relaxation (3 atoms, 5×5×5 k-mesh, 3 steps): 2 s on 4 vCPUs (Intel Xeon).", "PBE+D3 single point with band energies, 2 runs (3 atoms, 5×5×5 k-mesh): 1 s (bands at 47 k-points) and 1 s (bands at 18 k-points) on 4 vCPUs (Intel Xeon).", "s-dftd3, D3 dispersion energies at several volumes (3 atoms): 2 s on 4 vCPUs (AMD EPYC).", "Together these used 32 vCPU-seconds."]}}